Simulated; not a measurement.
{"formula": "BaAg2AsTe4", "space_group": "I222", "property": "electric field gradients and quadrupole couplings", "method": {"name": "r²SCAN+rVV10", "program": "dft", "known_error": "In our tests on 74 crystals, 83 quadrupole couplings of various elements lay typically 10% from the measured ones, and within 25% four times in five, though small ones can be far off."}, "notes": ["The gradients are for atoms at rest. Vzz is the tensor's principal value of largest size. A coupling is the size of eQVzz/h, for the isotope's tabulated quadrupole moment Q (Stone, IAEA, INDC(NDS)-0833, 2021).", "Spin–orbit coupling is left out, which can move the gradients at and beside Te. In our tests it moved some heavy elements' by next to nothing, and Bi's in Bi₂Se₃ by over half."], "caution": "Some of these results are doubtful; see the notes after them.", "structure": {"cell": {"a": 7.488, "b": 7.873, "c": 8.696}, "sites": [["Ag", "4i", 0, 0, 0.3311], ["Ba", "2b", 0.5, 0, 0], ["As", "2d", 0, 0.5, 0], ["Te", "8k", 0.2037, 0.2975, 0.1771]], "relaxed_in": "r²SCAN+rVV10", "starting_structure": "a calculated one from the Alexandria database"}, "values": {"sites": {"Ag": {"Vzz_1e21_V_per_m2": -11.2, "asymmetry": 0.32}, "Ba": {"Vzz_1e21_V_per_m2": -2.61, "asymmetry": 0.18, "isotope": "137Ba", "quadrupole_coupling_size_MHz": 14.9, "highest_NQR_line_MHz": 7.49}, "As": {"Vzz_1e21_V_per_m2": -2.14, "asymmetry": 0.49, "Vzz_axis": "along a", "isotope": "75As", "quadrupole_coupling_size_MHz": 16.1, "highest_NQR_line_MHz": 8.34}, "Te": {"Vzz_1e21_V_per_m2": 49.6, "asymmetry": 0.77}}}, "ground_state": {"method": "r²SCAN+rVV10", "program": "dft", "energy_above_hull_meV_per_atom": 97, "magnetic_order": "none"}, "notes_on_the_results": {"notes": ["By Löwdin's projections, As's p orbital along the axis of Vzz holds 1.02 electrons, and the two across it 1.00 each on average. These counts move charge from anions to cations, so they compare only between sites with like neighbours, and to about 0.03 electron. In our tests an imbalance of under 0.2 electron followed the gradient poorly.", "At Ag, Ba and Te, a coarser mesh of k-points may change the gradient by up to a quarter, or by 0.04 × 10²¹ V/m² where it is small."]}, "run_times": {"this_property": ["r²SCAN+rVV10 single point with electric field gradients, 2 runs (8 atoms): 33 s (9×9×9 k-mesh) and 57 s (12×12×12 k-mesh) on 16 vCPUs (Intel Xeon).", "r²SCAN+rVV10 single point (8 atoms, 7×7×7 k-mesh): 14 s on 16 vCPUs (AMD EPYC).", "Together these used 28 vCPU-minutes."]}}